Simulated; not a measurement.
{"formula": "CdS", "space_group": "F-43m", "property": "a dopant's or impurity's charge states, levels and formation energy", "of": {"defect": "B on Cd's site"}, "series": ["Guests on Cd's site in CdS (F-43m)", "B on Cd's site in different crystals"], "results": {"r²SCAN": {"method": {"name": "r²SCAN supercell at one k-point, searched from several starting structures in PBEsol, corrected for its size, and set against HSE06's band edges, with the energies of the states that are stable or nearly so from a larger supercell of 128 atoms", "program": "VASP 6.6.1 for the supercells and the alignment of the band edges, and our DFT code for the host's permittivities, gap in HSE06 and competing phases, with our own scripts for the search, the relaxations and the size correction", "known_error": "As it's run here, 16 levels of single donors were 0.12 eV from measured ones on average, or 39% of their mean depth. It gave no value for 4 more, which may be the harder ones. The tests of the method as it's run here weren't blind: the calculation, and our rules for which values count, were refined after results on those cases had been seen, though nothing was fitted to them. With earlier builds and no larger supercell, a blind test missed our pass mark on 20 donors, whose depths were 0.15 eV from measured ones on average (75% of the mean depth). Formation energies were checked only for 8 interstitial 3d metals in Si, and were 0.43 eV (16%) from measured ones on average, and mostly too low.", "formation_energies": "They are VASP's, all raised by 0.08 eV, which is our DFT code's difference from it on single points at a charge of +1, each with its own elements. That is because VASP's PAW files here are lighter."}, "values": {"host_band_gap_in_HSE06_eV": 2.11, "stable_charges": [1, 0], "further_charges_may_be_stable": true, "transition_levels": [{"charges": "+1/0", "rests_on": "a hydrogen-like model with r²SCAN's band mass", "above_valence_band_eV": 2.08, "below_conduction_band_eV": 0.03, "kind": "shallow donor"}], "formation_energy_with_fermi_level_at_valence_band_top_eV": {"+1": 0.0, "0": 2.08}, "formation_energy_with_fermi_level_in_mid_gap_eV": 1.05, "growth_for_these_energies": {"favours_the_defect": "most", "chemical_potentials_from_elements_at_0_K_eV": {"B": -0.24, "Cd": -0.9}, "in_equilibrium_with": ["solid BS from our own calculations"]}}, "bader_charges": {"method": "Bader's partition of r²SCAN's density in our DFT code, on VASP's structures and spins, in units of e. They are usually much smaller than formal charges.", "by_the_cell's_charge": {"+1": {"guest": 1.37, "atom_that_it_replaces": 0.94, "nearest_neighbours": [{"element": "S", "count": 4, "mean_charge": -0.94, "in_the_perfect_crystal": -0.94}]}}}, "second_code": {"method": "Our DFT code repeated the stable states in r²SCAN as single points on VASP's structures and spins, with its own PAW files and its own energies of the elements. It then searched each for a lower electronic state, with the spin free and the atoms held. The structures, the band edges, any change in a larger supercell and any hydrogen-like estimate are taken from the first calculation, so those aren't checked.", "formation_energy_from_the_elements_in_mid_gap": {"VASP_eV": 1.63, "dft_eV": 1.71, "difference_as_percent": 5.0}, "search_by_charge": {"+1": "It found no state more than 0.05 eV lower."}}}, "HSE06": {"method": {"name": "HSE06 supercell at one k-point, with the atoms relaxed from where r²SCAN left them after a search in PBEsol, and corrected for its size, with r²SCAN's changes of energy in a larger supercell of 128 atoms", "program": "Our DFT code, after the semilocal runs in VASP 6.6.1, with our own scripts for the search, the relaxations and the size correction", "known_error": "As it's run here, 19 levels of single donors were 0.10 eV from measured ones on average, or 32% of their mean depth. It gave no value for 1 more, which may be the harder ones. The tests of the method as it's run here weren't blind: the calculation, and our rules for which values count, were refined after results on those cases had been seen, though nothing was fitted to them. With an earlier build of VASP, no larger supercell and the atoms held, a blind test missed our pass mark on 20 donors, whose depths were 0.13 eV from measured ones on average (59% of the mean depth)."}, "values": {"host_band_gap_eV": 2.11, "stable_charges": [1, 0], "further_charges_may_be_stable": true, "transition_levels": [{"charges": "+1/0", "rests_on": "a hydrogen-like model with r²SCAN's band mass", "above_valence_band_eV": 2.08, "below_conduction_band_eV": 0.03, "kind": "shallow donor"}]}}, "DD-RSH-CAM": {"method": {"name": "DD-RSH-CAM supercell at one k-point, with the atoms relaxed from where r²SCAN left them after a search in PBEsol, and corrected for its size, with r²SCAN's changes of energy in a larger supercell of 128 atoms", "program": "Our DFT code, after the semilocal runs in VASP 6.6.1, with our own scripts for the search, the relaxations and the size correction", "known_error": "As it's run here, 20 levels of single donors were 0.15 eV from measured ones on average, or 50% of their mean depth, and mostly too deep. The tests of the method as it's run here weren't blind: the calculation, and our rules for which values count, were refined after results on those cases had been seen, though nothing was fitted to them. With an earlier build of VASP, no larger supercell and the atoms held, a blind test missed our pass mark on 17 donors, whose depths were 0.19 eV from measured ones on average (79% of the mean depth)."}, "values": {"host_band_gap_eV": 2.68, "stable_charges": [1, 0], "further_charges_may_be_stable": true, "transition_levels": [{"charges": "+1/0", "rests_on": "a hydrogen-like model with r²SCAN's band mass", "above_valence_band_eV": 2.65, "below_conduction_band_eV": 0.03, "kind": "shallow donor"}]}}}, "agreement": "The functionals r²SCAN, HSE06 and DD-RSH-CAM agree that this defect can turn positive (a donor level), and that it is stable at a charge of +1 and 0. A level counts here however deep it is, and needn't dope the crystal. Further charges may be stable in each. The one level that can be compared is (+1/0): r²SCAN, HSE06 and DD-RSH-CAM make it shallow by the same hydrogen-like model, and differ by under 1% of the gap. These results aren't independent: the hybrids start from r²SCAN's structures and spins, or from each other's, and try no other charge, and r²SCAN takes HSE06's band edges.", "formation_energy_from_the_elements_in_mid_gap": {"about": "The guest comes from its element at 0 K, and any atom that it replaces returns to its own, so no compound limits their chemical potentials. The Fermi level is in the middle of HSE06's gap, and each method has its own lowest charge there. The elements have r²SCAN's structures and magnetic orders in each method, but for weak moments and moves worth under 0.05 eV, and any change that r²SCAN found in a larger supercell is added in each. Unless it's noted otherwise, the r²SCAN and rev-vdW-DF2 values are VASP's, shifted by our DFT code's difference from it on single points in r²SCAN. The HSE06 value comes from the same code and supercells as its levels, with no dispersion forces. The rev-vdW-DF2 value comes from single points in VASP on r²SCAN's structures and spins, at each charge within 0.5 eV of the lowest in r²SCAN. HSE06's and rev-vdW-DF2's formation energies haven't been checked against measurements.", "r²SCAN": {"program": "VASP, shifted towards our DFT code", "charge": 1, "energy_eV": 1.71}, "HSE06": {"program": "our DFT code", "charge": 1, "energy_eV": 1.67, "by_charge_with_fermi_level_at_valence_band_top_eV": {"+1": 0.62}}, "rev-vdW-DF2": {"program": "VASP, shifted towards our DFT code", "charge": 1, "energy_eV": 1.33}, "agreement": {"on_the_sign": "they agree", "spread_eV": 0.38, "spread_as_percent_of_the_mean_size": 24}}, "explaining_quantities": {"about": "These are for the first supercell, and the charges that came out stable, except those whose energy is only an estimate. Each functional relaxes from the last one's structure, and stops once it's predicted to gain under 8 meV more (16 in r²SCAN, after its first step), so distances may be a few hundredths of an Å off its own minimum, or still the last one's. One k-point can split bonds that should be equal, by as much as 6% for a soft centre in a narrow gap, and so a splitting of that size doesn't show a real distortion. A guest's move off its site may be false too. Orbitals are Kohn–Sham ones at the supercell's one k-point, which misses the band edges, and count from that functional's own valence-band top with no correction for the cell's charge, so they aren't transition levels. The nearest atoms needn't all be bonded.", "host_band_edges_on_r²SCAN's_structure_with_the_mean_potentials_aligned": {"r²SCAN": {"valence_band_top_eV": 0.0, "conduction_band_bottom_eV": 1.54}, "HSE06": {"valence_band_top_eV": -0.38, "conduction_band_bottom_eV": 1.72}}, "host_static_permittivity_in_r²SCAN_principal_values": [9.1, 9.1, 9.1], "r²SCAN": {"moments_and_shares": "within VASP's atomic spheres", "nearest_atoms_of_the_replaced_atom_Å": {"S": [2.54, 2.54, 2.55, 2.55]}, "by_charge": {"+1": {"no_atom_moved_in_this_functional": true, "nearest_atoms_Å": {"S": [2.02, 2.02, 2.02, 2.02]}, "guest_off_its_site_Å": 0.02, "largest_move_of_a_host_atom_Å": 0.54, "the_cell's_moment_μB": 0, "highest_filled_orbital": {"eV": -0.14, "percent_on_the_guest": 0}, "lowest_empty_orbital": {"eV": 2.16, "percent_on_the_guest": 4}}}}, "HSE06": {"moments_and_shares": "Hirshfeld's and Voronoi's, in our DFT code", "nearest_atoms_of_the_replaced_atom_Å": {"S": [2.54, 2.54, 2.55, 2.55]}, "by_charge": {"+1": {"nearest_atoms_Å": {"S": [2.01, 2.01, 2.01, 2.01]}, "guest_off_its_site_Å": 0.02, "largest_move_of_a_host_atom_Å": 0.54, "the_cell's_moment_μB": 0, "highest_filled_orbital": {"eV": -0.17, "percent_on_the_guest": 0}, "lowest_empty_orbital": {"eV": 2.78, "percent_on_the_guest": 3}}}}, "DD-RSH-CAM": {"moments_and_shares": "Hirshfeld's and Voronoi's, in our DFT code", "nearest_atoms_of_the_replaced_atom_Å": {"S": [2.54, 2.54, 2.55, 2.55]}, "by_charge": {"+1": {"nearest_atoms_Å": {"S": [2.01, 2.01, 2.01, 2.01]}, "guest_off_its_site_Å": 0.02, "largest_move_of_a_host_atom_Å": 0.54, "the_cell's_moment_μB": 0, "highest_filled_orbital": {"eV": -0.17, "percent_on_the_guest": 0}, "lowest_empty_orbital": {"eV": 3.38, "percent_on_the_guest": 3}}}}}, "structure": {"host": {"relaxed_in": "r²SCAN", "relaxed_by": "our DFT code", "cell": {"a": 5.878}, "sites": [["Cd", "4a", 0, 0, 0], ["S", "4c", 0.25, 0.25, 0.25]], "starting_structure": "a measured one from the Crystallography Open Database"}, "defect_in_r²SCAN": {"supercell_vectors_Å": [[-8.816, 0.0, 8.816], [0.0, 8.816, 8.816], [-8.816, 8.816, 0.0]], "the_16_nearest_atoms_from_the_guest_by_charge_Å": {"+1": [["S", 1.17, -1.15, -1.17], ["S", -1.17, -1.16, 1.17], ["S", 1.16, 1.18, 1.15], ["S", -1.16, 1.18, -1.16], ["Cd", 2.87, -2.85, 0.02], ["Cd", -2.88, -2.86, -0.04], ["Cd", 2.87, 0.0, 2.87], ["Cd", -0.03, -2.86, -2.89], ["Cd", 0.03, -2.87, 2.88], ["Cd", -2.88, 0.06, 2.87], ["Cd", -2.88, 0.0, -2.88], ["Cd", 0.03, 2.9, -2.88], ["Cd", -0.04, 2.91, 2.88], ["Cd", 2.89, 0.06, -2.9], ["Cd", 2.89, 2.91, -0.05], ["Cd", -2.89, 2.91, 0.03]]}}}, "notes": {"on all the methods": ["Charges from +1 to −1 were calculated, in a supercell of 54 atoms whose images lie 12.5 Å apart. There, at one mean-value k-point, away from Γ, VASP relaxed 27 defect structures with PBEsol, and then, with r²SCAN, the best at each charge that the defect held. A relaxation stops, often at its first step in the second functional, once it is predicted to gain under 4 meV more in the first or 8 meV in the second (16 after its first step), and that gain is counted. One that runs out of steps may have up to 50 meV left. The size correction (after Kumagai and Oba) uses a static permittivity of 9.1. Of the structures in PBEsol, 16 began from random distortions, at charges of +1 and 0. Where PBEsol left other forms near the best there, the lowest few were relaxed in r²SCAN too. That stage found no clearly lower state that is counted.", "At a charge of −1 the extra electrons spread widely from each of the search's usual starting structures that settled in PBEsol, whose conduction band lies too low. So four distorted starting structures were relaxed again at a k-point where that band lies 0.78 eV higher. None gave a settled structure with those electrons localised in the gap. A DX centre isn't ruled out.", "Only the nearest neighbours are listed, so longer bonds may be left out.", "Every value leaves out spin–orbit coupling, which in r²SCAN narrows the host's gap by 0.02 eV (1%).", "The host was relaxed with its symmetry kept. On a coarser k-mesh that both codes took, VASP's gap with the supercell's PAW files differs from our DFT code's in HSE06 by −0.006 eV (−0.3%), and in DD-RSH-CAM by +0.008 eV (+0.3%).", "DD-RSH-CAM's share of exact exchange comes from the electronic permittivity in r²SCAN, and wasn't made self-consistent. Fitted to the screening in the random-phase approximation on r²SCAN's bands, its inverse range is 1.23 Å⁻¹.", "The search can still miss a lower structure. In 91 settled defects of a random sample, twelve further random starting structures at each charge that they held lowered the least energy at some Fermi level by over 0.1 eV in 11, in r²SCAN's first supercell. The median of those falls was 0.4 eV (17% of the gap), and the largest 1.9 eV. Counting unstable charges too, 27 of 424 states fell by over 0.1 eV. This record's values include no such further random structures.", "To scale any error here, 0.1 eV is 4.7% of this crystal's gap in HSE06. The tests and other runs of ours that the methods' notes cite mostly used earlier builds of the programs."], "on r²SCAN": ["Aligned by the mean electrostatic potential, HSE06's valence-band top lies 0.39 eV below r²SCAN's, and its conduction-band bottom 0.18 eV above r²SCAN's, whose gap is 1.54 eV with the supercell's settings. Unless it is said below, a deep level stays put while those edges move, so its depth changes by that edge's shift.", "With r²SCAN, VASP also relaxed the states that are stable or nearly so in a larger supercell, of 128 atoms whose images lie 16.6 Å apart, and corrected them likewise. That changed their energies by −0.26 eV at +1. The results include those changes, while the structures are the first cell's. Any other charge takes the change of the nearest one that was repeated. Counting from the valence-band top, the first cell alone gave (+1/0) shallow, about 0.027 eV from the conduction-band bottom by a hydrogen-like model. A still larger cell might move the formation energy by up to as much again, either way.", "The level (+1/0) is shallow: no deeper state of its electron was found by a search that began in PBEsol, and a hydrogen-like model with a calculated band mass of 0.17 free-electron masses binds it by roughly 0.027 eV.", "At a charge of +1, it has 4 S at 2.02 Å, where Cd had 4 S at 2.55 Å.", "With the Fermi level at the valence-band top, the formation energy is 5.38 eV at a charge of −1. By these runs that charge is never stable, and in a larger cell the defect may not keep it.", "The chemical potentials rest on energies at 0 K in r²SCAN, by our DFT code, of the elements, the host and any competing phases, each relaxed within its symmetry and searched for lower magnetic states in small cells. Those phases were picked from lists of known and predicted crystals by earlier calculations and learned potentials' estimates, so one may have been missed. Unmeasured cells that seem to be only the host with a little of the guest weren't counted.", "The formation energy depends only on the difference between the two chemical potentials, and other pairs may give the same.", "The potentials depend on a compound of which our lists have no measured structure. If it isn't really so stable, the defect would usually cost less."], "on HSE06": ["Our DFT code then relaxed the perfect cell and three of the defect's structures in HSE06, on the same lattice. The perfect cell's atoms hardly moved. The valence-band top is the perfect cell's highest level, moved by HSE06's step from its k-point to the true top, and the gap of 2.1 eV is HSE06's by our DFT code.", "At each structure's end our DFT code searched for a lower electronic state, with the net spin free. The atoms were held in that search, so it can miss a state that is lower only once they have moved. For the states that count it found none more than 0.03 eV lower.", "With r²SCAN, VASP also relaxed the states that are stable or nearly so in a larger supercell, of 128 atoms whose images lie 16.6 Å apart, and corrected them likewise. That changed their energies by −0.26 eV at +1. HSE06 wasn't run in that cell, and its energies at those charges are given the same changes. Any other charge takes the change of the nearest one that was repeated.", "As the Fermi level rises through the gap, the defect's charge goes from +1 to 0. (+1/0) is shallow: no deeper state of its electron was found, and a hydrogen-like model with a calculated band mass of 0.17 free-electron masses binds it by roughly 0.027 eV. No negative state was found to be stable in the gap.", "Counting from the valence-band top, the study from r²SCAN's energies, in the same gap, has (+1/0) shallow, about 0.027 eV from the conduction-band bottom by a hydrogen-like model.", "At a charge of +1, it has 4 S at 2.01 Å, where Cd had 4 S at 2.55 Å.", "The defect's own relaxation in HSE06 gained 0.00 eV at +1, 0.01 eV at 0 and 0.01 eV at −1.", "A shallow level's depth isn't the hybrid's own, since the model takes the mass and permittivity that the study in r²SCAN used."], "on DD-RSH-CAM": ["Our DFT code then relaxed the perfect cell and three of the defect's structures in DD-RSH-CAM, on the same lattice. The perfect cell's atoms hardly moved. The valence-band top is the perfect cell's highest level, moved by DD-RSH-CAM's step from its k-point to the true top, and the gap of 2.7 eV is DD-RSH-CAM's by our DFT code. DD-RSH-CAM's share of exact exchange falls from 100% at short range to 18% at long range, which is the inverse of the crystal's electronic permittivity, and is half way between at 0.4 Å.", "At each structure's end our DFT code searched for a lower electronic state, with the net spin free. The atoms were held in that search, so it can miss a state that is lower only once they have moved. For the states that count it found none more than 0.03 eV lower.", "With r²SCAN, VASP also relaxed the states that are stable or nearly so in a larger supercell, of 128 atoms whose images lie 16.6 Å apart, and corrected them likewise. That changed their energies by −0.26 eV at +1. DD-RSH-CAM wasn't run in that cell, and its energies at those charges are given the same changes. Any other charge takes the change of the nearest one that was repeated.", "As the Fermi level rises through the gap, the defect's charge goes from +1 to 0. (+1/0) is shallow: no deeper state of its electron was found, and a hydrogen-like model with a calculated band mass of 0.17 free-electron masses binds it by roughly 0.027 eV. No negative state was found to be stable in the gap (though the crossing (+1/−1) lies only 0.36 eV inside the conduction band).", "Counting from the valence-band top, the study from r²SCAN's energies, in HSE06's gap of 2.1 eV, has (+1/0) shallow, about 0.027 eV from the conduction-band bottom by a hydrogen-like model.", "At a charge of +1, it has 4 S at 2.01 Å, where Cd had 4 S at 2.55 Å.", "The defect's own relaxation in DD-RSH-CAM gained 0.01 eV at +1, 0.01 eV at 0 and 0.01 eV at −1.", "A shallow level's depth isn't the hybrid's own, since the model takes the mass and permittivity that the study in r²SCAN used."]}, "run_times": ["HSE06 single point, with a search for lower states, in our DFT code (54 atoms): 151 s on 8 vCPUs (AMD EPYC).", "HSE06 relaxation, with a search for lower states, in our DFT code, 4 runs (54 atoms): 115 to 264 s each on 8 vCPUs (AMD EPYC).", "HSE06 band edges of the host in our DFT code (2 atoms): 5 s on 16 vCPUs (AMD EPYC).", "DD-RSH-CAM single point, with a search for lower states, in our DFT code (54 atoms): 269 s on 8 vCPUs (Intel Xeon).", "DD-RSH-CAM relaxation, with a search for lower states, in our DFT code, 4 runs (54 atoms): 133 to 542 s each on 8 vCPUs (AMD EPYC, Intel Xeon).", "DD-RSH-CAM band edges of the host in our DFT code (2 atoms): 7 s on 16 vCPUs (AMD EPYC).", "HSE06 single point of a reference in our DFT code, 2 runs (2 to 12 atoms): 17 to 18 s each on 8 vCPUs (AMD EPYC).", "r²SCAN single point, with a search for lower states, in our DFT code, 2 runs (54 atoms): 50 to 61 s each on 8 vCPUs (AMD EPYC, Intel Xeon).", "r²SCAN single point of a reference in our DFT code, 2 runs (2 to 12 atoms): 3 to 5 s each on 8 vCPUs (AMD EPYC)."]}